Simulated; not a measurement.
{"formula": "C8H7EuO9S", "space_group": "P-1", "property": "effective masses", "method": {"name": "r²SCAN+rVV10 without spin–orbit coupling or phonons, as the bare bands' conductivity masses, averaged over each edge's carriers at 300 K", "program": "The DFT code and BoltzTraP2 26.3.1", "known_error": "We have no test on magnets or on bands as narrow as its electrons' and holes', whose masses depend strongly on the functional, and whose real carriers often hop as small polarons."}, "notes": ["A carrier's mass is the harmonic mean over directions.", "The distance to the next band is the least at one k-point, among the states within 0.1 eV of the edge.", "A density-of-states mass is that of one band with both spins which would hold as many carriers.", "Spin–orbit coupling on its heavy atoms can change the masses markedly.", "The moments are held in their order, which a real crystal may have lost at 300 K. Another order, even of nearly the same energy, can halve or double a heavy mass.", "Values are capped at 50 mₑ. A heavier mass is only rough, and the interpolation's noise can make it far too light.", "Coordinates of k are in the reciprocal axes of the conventional cell.", "The remaining notes are on the crystal's structure and ground state.", "r²SCAN puts Eu's filled 4f levels too high, which narrows the gap of a compound of divalent Eu or closes it, and its volume can be 5% too small. It also binds trivalent Eu too weakly, by about 0.6 eV for each Eu atom beyond its usual error, in our test against measurement.", "Beside the open 4f shell of trivalent Ce, Eu or Yb, the gap in r²SCAN+rVV10 usually opens at the 4f levels, and was 4 to 8 times too narrow in our tests on five oxides.", "r²SCAN+rVV10 can choose the wrong magnetic order, or give one to a crystal that really has none."], "caution": "Some of these results are doubtful; see the notes after them.", "structure": {"cell": {"a": 6.029, "b": 9.377, "c": 10.549, "alpha": 98.93, "beta": 95.7, "gamma": 108.76}, "sites": [["Eu", "2i", 0.1623, 0.1683, 0.3947], ["H", "2i", -0.0136, 0.65, 0.3904], ["H", "2i", 0.1265, 0.4736, 0.3867], ["H", "2i", 0.1658, 0.8646, 0.9778], ["H", "2i", 0.195, 0.8101, 0.4268], ["H", "2i", 0.2043, 0.3227, 0.8548], ["H", "2i", 0.3481, 0.3778, 0.0911], ["H", "2i", 0.3971, 0.521, 0.4053], ["C", "2i", 0.2846, 0.9489, 0.2342], ["C", "2i", 0.3018, 0.8218, 0.0137], ["C", "2i", 0.3414, 0.2812, 0.8916], ["C", "2i", 0.3476, 0.1726, 0.6629], ["C", "2i", 0.3857, 0.8553, 0.1466], ["C", "2i", 0.3959, 0.7366, 0.9298], ["C", "2i", 0.4234, 0.3136, 0.0241], ["C", "2i", 0.4367, 0.1974, 0.8053], ["O", "2i", 0.0717, 0.7369, 0.4607], ["O", "2i", 0.1233, 0.5268, 0.7355], ["O", "2i", 0.148, 0.7928, 0.745], ["O", "2i", 0.1422, 0.0076, 0.1873], ["O", "2i", 0.1747, 0.0548, 0.6059], ["O", "2i", 0.2569, 0.4454, 0.4235], ["O", "2i", 0.3465, 0.9709, 0.3568], ["O", "2i", 0.4371, 0.278, 0.6033], ["O", "2i", 0.4804, 0.7112, 0.6925], ["S", "2i", 0.2787, 0.6881, 0.7624]], "relaxed_in": "r²SCAN+rVV10", "starting_structure": "a measured one from the Crystallography Open Database"}, "values": {"electron_mass_mₑ": "over 50", "electron_masses_by_direction_mₑ": {"along c": "over 50", "at 9° from a": "over 50", "at 8° from the normal to the ac plane": "over 50"}, "electron_mass_within_layers_mₑ": "over 50", "electron_density_of_states_mass_mₑ": 16, "effective_density_of_conduction_states_at_300_K_per_cm3": 1.7e+21, "conduction_bottom_at": "zone-boundary point k = (0.5, −0.5, 0)", "distance_to_the_next_conduction_band_of_its_spin_eV": 0.06, "distance_to_the_conduction_bottom_of_the_other_spin_eV": 3.16, "hole_mass_mₑ": 22, "hole_masses_by_direction_mₑ": {"at 6° from c": 10, "at 26° from [110]": 38, "at 9° from [1−10]": "over 50"}, "hole_mass_within_layers_mₑ": 17, "hole_density_of_states_mass_mₑ": 11, "effective_density_of_valence_states_at_300_K_per_cm3": 9.1e+20, "valence_top_at": "near k = (0.27, −0.63, 0.39)", "distance_to_the_next_valence_band_of_its_spin_eV": 0.0, "distance_to_the_valence_top_of_the_other_spin_eV": 0.09}, "ground_state": {"method": "r²SCAN+rVV10", "program": "dft", "energy_above_hull_meV_per_atom": 137, "magnetic_order": "ferromagnetic", "kind_of_order_is_decided_in_this_method": false}, "notes_on_the_results": {"notes": ["The conduction band comes within 0.02 eV of its bottom at a point near k = (0.27, −0.63, 0.39) too.", "Electrons, whose edge lies at the zone-boundary point k = (0.5, −0.5, 0): 390 mₑ along c, 2000 at 9° from a and 6200 at 8° from the normal to the ac plane, with a harmonic mean of 930. Within the layers the mass runs from 390 mₑ along c to 2000 at 5° from a, with a harmonic mean of 650. Their band comes within 0.02 eV of that edge at a point near k = (0.27, −0.63, 0.39), where the gap counts as direct. Their density-of-states mass, that of one band with both spins which would hold as many carriers as all their valleys do, is 16.3 mₑ. At the edge's own wavevector, the next band of its spin lies 0.08 eV higher. Among the states within 0.1 eV of the edge, that vertical distance falls to about 0.06 eV. The other spin's edge lies about 3.16 eV higher.", "Holes, whose edge lies at a point near k = (0.27, −0.63, 0.39): 10.5 mₑ at 6° from c, 38.1 at 26° from [110] and 62 at 9° from [1−10], with a harmonic mean of 21.8. Within the layers the mass runs from 10.5 mₑ at 6° from c to 47.8 along a, with a harmonic mean of 17.2. Their density-of-states mass, that of one band with both spins which would hold as many carriers as all their valleys do, is 11.0 mₑ. At the edge's own wavevector, the next band of its spin lies 0.07 eV lower. Among the states within 0.1 eV of the edge, that vertical distance falls to zero. The other spin's edge lies about 0.09 eV lower.", "HSE06 puts the conduction bottom at zone-boundary point k = (0.5, 0, −0.5), so the electrons' masses may differ from these.", "HSE06 puts the valence top at zone-boundary point k = (0.5, 0, −0.5), so the holes' masses may differ from these.", "The gap of these bands, 0.62 eV, is well under HSE06's, 2.68, so their edges may be other states than the real ones, or have other shapes.", "The remaining notes are on the crystal's structure and ground state.", "Its Eu has a moment of about 6 μB, which marks it as trivalent, or nearly so. The real trivalent ion has no moment in its ground state, since its orbital moment, which is left out here, cancels its spin. r²SCAN+rVV10 also puts its one empty majority-spin 4f level at or just above the Fermi level, which closes any real gap or makes it far too narrow.", "The magnetic order is undecided, since the lowest states are too close to rank with confidence.", "The gap depends on the order: in r²SCAN+rVV10 and on the same k-points, another state, with opposed spins and no net moment, has a gap that is 0.06 eV wider."]}, "run_times": {"this_property": ["r²SCAN+rVV10 single point with band energies, 6 runs (52 atoms, 72 k-points, spin-polarised): from 51 s (bands at 2 k-points) to 3.1 min (bands at 320 k-points) on 16 vCPUs (AMD EPYC), summing to 13 min.", "BoltzTraP2, band interpolation and Boltzmann transport (52 atoms, 17 bands, 394 irreducible k-points): 8 s on 4 vCPUs (AMD EPYC).", "Together these used 3.4 vCPU-hours."]}}